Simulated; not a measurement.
{"reaction": "SnMe3(OtBu) → SnMe3(OH) + Me2C=CH2", "what": "Loss of an alkene from OtBu in (tert-butoxo)trimethyltin, in the gas", "ligands": {"Me": "methyl", "OtBu": "tert-butoxo", "OH": "hydroxo"}, "about": "Each species is calculated as one uncharged molecule in vacuum, in its lowest form found, whatever its form in a real solid, liquid or vapour. Molecules are chosen to fill series, and some have never been made.", "series": ["Loss of an alkene from OtBu in MMe3(OtBu), in the gas", "Loss of an alkene from X in SnMe3X, in the gas", "Loss of an alkene from OtBu in Sn(OtBu)Z3, in the gas"], "method": {"program": "The DFT code, in Gaussian basis sets, with all electrons and scalar relativity (X2C).", "structures": "Shapes, conformers and spins were searched with the learned potential OrbMol-v2. The lowest few of each spin were then relaxed in PBE0-D3(BJ), which also gave the harmonic vibrations. That used x2c-TZVPPall on C and H, and the energies' basis on other atoms.", "energies": "Single points on those structures, each with a search for lower electronic states, in x2c-TZVPPall (quadruple zeta from K on) with added diffuse functions, and with no counterpoise correction. Open shells are unrestricted, and so is a singlet where that lowers it. Each species has the spin that is lowest in ωB97M-V, which is the main method. ωB97M(2) is a double hybrid.", "CCSD(T)": "On restricted Hartree–Fock orbitals, in x2c-TZVPPall, plus MP2's change on going to x2c-QZVPPall with added diffuse functions. Hf to Hg instead have cc-pwCVTZ-PP and cc-pwCVQZ-PP, with core potentials. The valence is correlated, with any shells just under it, and the rest is frozen. It isn't extrapolated to a complete basis.", "thermal_terms": "An ideal gas at 1 bar, of rigid rotors with PBE0-D3(BJ)'s unscaled harmonic vibrations. The entropy of modes under about 100 cm⁻¹ is damped by Grimme's formula. Only one conformer counts, so entropies and free energies of floppy molecules are rough. All the methods share these terms, and the spin–orbit shift.", "charges_and_bond_orders": "Intrinsic charges and spin populations come from the DFT code's own form of intrinsic atomic orbitals, and bond orders are Wiberg–Mayer indices in similar orbitals.", "spin_orbit_coupling": "Its shift is that of self-consistent two-component PBE0, in a triple-zeta basis with spin–orbit core potentials on heavy atoms. A light degenerate radical has its first-order lowering instead, and a free F, Cl or Br atom has its hydride's shift plus that lowering (an atom's from the DFT code's built-in PBE atom)."}, "check_against_measurements": "This kind of step is unchecked, as the check had no such case. On 16 measured enthalpies of reductive elimination (of H2, CH4, SiH4 or a halogen, mostly from groups 13 and 14), ωB97M-V is off by a mean of 11 kJ/mol (3.7%), and passes the marks that were set beforehand.", "check_of_the_search": "Of 139 random reactions that were searched again, with 2.5 times the effort and other random starts, 0 of 263 species and 2 of 32 saddles came out over 4 kJ/mol lower. The largest fall in a barrier was 41 kJ/mol (13%). The reaction enthalpies moved by a mean of 0.1 kJ/mol (0.04%). That leaves out 1 whose repeat hadn't ended.", "products_less_reactants": {"enthalpy_at_298_K_kJ_per_mol": {"ωB97M-V": 61.5, "PBE0-D3(BJ)": 64.2, "r²SCAN-D4": 61.5, "ωB97M(2)": 63.0, "CCSD(T)": 60.6}, "agreement": "The 5 values agree on its sign. They span 4 kJ/mol, or 6% of ωB97M-V's.", "its_parts_kJ_per_mol": {"ωB97M-V electronic energy": 70.7, "spin–orbit shift": 0.0, "PBE0-D3(BJ) zero-point energy": -12.6, "heating to 298 K": 3.3}, "PBE0-D3(BJ)_entropy_at_298_K_J_per_mol_K": 192, "ωB97M-V_Gibbs_energy_at_1_bar_kJ_per_mol": {"298 K": 4, "500 K": -36, "700 K": -75}, "D3(BJ)_dispersion's_part_of_PBE0's_value_kJ_per_mol": 18.2}, "barrier": {"path": "One step, in the reactant's spin, in which a hydrogen moves from the alkyl group's second carbon to the ligand's donor atom, whose bond to that group breaks. No other mechanism was searched, and one may be faster.", "search": "It's the lowest found in 24 tries with the learned potential OrbMol-v2, refined in PBE0-D3(BJ). Only the potential's own saddle, which lies close by, was followed downhill to both sides.", "check_against_measurements": "This kind of step is unchecked, as the check had no such case. A check on 9 measured activation energies (of β-hydride elimination from alkyls of B, Al and Ga, and of the decay of SiH4, Si2H6 and GeH4) missed its marks, as only 5 gave a saddle in PBE0. With ωB97M-V added for such saddles, 9 of the same cases give one, and ωB97M-V is off by a mean of 10 kJ/mol (6.3%), and most on Si2H6, whose saddle lies under its products. Its changes between like molecules are 83% off, and too few are clear for a verdict.", "from_the_separate_reactants_to_the_saddle_without_tunnelling": {"enthalpy_at_298_K_kJ_per_mol": {"ωB97M-V": 250.2, "PBE0-D3(BJ)": 240.7, "r²SCAN-D4": 227.2, "ωB97M(2)": 249.4, "CCSD(T)": 252.3}, "agreement": "The 5 values agree on its sign. They span 25 kJ/mol, or 10% of ωB97M-V's.", "its_parts_kJ_per_mol": {"ωB97M-V electronic energy": 270.3, "spin–orbit shift": 0.0, "PBE0-D3(BJ) zero-point energy": -21.6, "heating to 298 K": 1.5}, "PBE0-D3(BJ)_entropy_at_298_K_J_per_mol_K": 13, "ωB97M-V_Gibbs_energy_at_1_bar_kJ_per_mol": {"298 K": 246, "500 K": 245, "700 K": 243}, "D3(BJ)_dispersion's_part_of_PBE0's_value_kJ_per_mol": 2.0}, "saddle_in_PBE0-D3(BJ)": {"imaginary_wavenumber_cm⁻¹": 1831, "breaking": [{"bond": "C–H", "length_Å": 1.399, "order": 0.41}, {"bond": "O–C", "length_Å": 1.886, "order": 0.45}], "forming": [{"bond": "O–H", "length_Å": 1.228, "order": 0.4}], "moving_hydrogen's_intrinsic_charge_e": 0.33, "centre's_intrinsic_charge_e": 1.34, "atoms_Å": "Sn 0.000 0.000 0.000; C -1.829 -0.204 1.102; H -2.166 -1.241 1.099; H -1.682 0.110 2.135; H -2.601 0.418 0.651; C 1.612 -1.047 0.953; H 1.675 -0.756 2.001; H 2.553 -0.797 0.462; H 1.461 -2.125 0.896; C -0.206 -0.535 -2.062; H -1.000 0.057 -2.517; H 0.727 -0.336 -2.588; H -0.449 -1.593 -2.162; C 1.639 3.920 0.547; C 0.640 3.298 1.350; C -0.743 3.861 1.374; C 1.059 2.525 2.559; O 0.429 1.939 0.058; H 1.292 2.779 -0.185; H 1.366 4.825 0.017; H 2.666 3.861 0.890; H -1.018 4.252 0.395; H -0.767 4.688 2.092; H -1.480 3.120 1.682; H 0.301 1.805 2.870; H 1.209 3.230 3.384; H 2.000 2.006 2.385"}}, "rates": {"method": "Transition-state theory for this one path, with no tunnelling or recrossing. It's capped where the step or its reverse would outrun the collisions of hard spheres 5 Å across. It's the forward rate alone, in the high-pressure limit, so a small molecule at a reactor's pressure can be far slower, and a surface far faster. The rates aren't checked against measurements, and an error of 10 kJ/mol changes one 8-fold at 300 °C. The methods share their entropies, whose error can be tenfold too, and isn't in the spread.", "200 °C": {"log10_of_the_rate_per_s": {"ωB97M-V": -14.0, "PBE0-D3(BJ)": -13.0, "r²SCAN-D4": -11.5, "ωB97M(2)": -13.9, "CCSD(T)": -14.3}, "spread_across_methods_in_powers_of_ten": 2.8, "in_ωB97M-V": {"set_by": "the saddle", "ΔH_kJ_per_mol": 251, "log10_of_the_prefactor_of_exp(−ΔH/RT)_per_s": 13.7}}, "300 °C": {"log10_of_the_rate_per_s": {"ωB97M-V": -9.2, "PBE0-D3(BJ)": -8.3, "r²SCAN-D4": -7.1, "ωB97M(2)": -9.1, "CCSD(T)": -9.4}, "spread_across_methods_in_powers_of_ten": 2.3, "in_ωB97M-V": {"set_by": "the saddle", "ΔH_kJ_per_mol": 251, "log10_of_the_prefactor_of_exp(−ΔH/RT)_per_s": 13.7}}, "400 °C": {"log10_of_the_rate_per_s": {"ωB97M-V": -5.7, "PBE0-D3(BJ)": -5.0, "r²SCAN-D4": -4.0, "ωB97M(2)": -5.7, "CCSD(T)": -5.9}, "spread_across_methods_in_powers_of_ten": 1.9, "in_ωB97M-V": {"set_by": "the saddle", "ΔH_kJ_per_mol": 251, "log10_of_the_prefactor_of_exp(−ΔH/RT)_per_s": 13.8}}}, "species": [{"species": "SnMe3(OtBu)", "name": "(tert-butoxo)trimethyltin", "formula": "C7H18OSn", "spin": "singlet", "starts_relaxed": {"by the learned potential": 32, "by DFT, until clearly higher": 3}, "in_PBE0-D3(BJ)": {"bonds_to_the_centre": [{"ligand": "Me", "count": 2, "distances_Å": {"Sn–C": 2.143}, "bond_order": 0.85, "relaxed_force_constant_N_per_m": 213, "ligand's_intrinsic_charge_e": -0.29}, {"ligand": "Me", "count": 1, "distances_Å": {"Sn–C": 2.132}, "bond_order": 0.88, "relaxed_force_constant_N_per_m": 222, "ligand's_intrinsic_charge_e": -0.28}, {"ligand": "OtBu", "count": 1, "distances_Å": {"Sn–O": 1.983}, "bond_order": 0.7, "relaxed_force_constant_N_per_m": 289, "ligand's_intrinsic_charge_e": -0.5}], "angles_degrees": {"C–Sn–C": [112, 113], "C–Sn–O": [100, 108, 111]}, "centre's_charge_e": {"intrinsic": 1.36, "Bader": 1.81}, "dipole_moment_D": 1.64, "highest_filled_level_eV": -6.96, "orbital_gap_eV": 6.54, "zero_point_energy_kJ_per_mol": 612.5, "entropy_at_298_K_J_per_mol_K": 516, "strongest_harmonic_infrared_bands_[cm⁻¹,km/mol]": [[780, 191], [1002, 134], [1234, 143], [1384, 43], [3132, 108]], "atoms_Å": "Sn 0.000 0.000 0.000; C -2.073 -0.236 0.486; H -2.362 -1.285 0.412; H -2.272 0.115 1.498; H -2.673 0.345 -0.214; C 1.280 -0.627 1.603; H 1.013 -0.121 2.530; H 2.318 -0.401 1.361; H 1.180 -1.703 1.752; C 0.514 -0.898 -1.865; H -0.073 -0.438 -2.660; H 1.571 -0.739 -2.071; H 0.311 -1.968 -1.846; C 0.167 4.252 -0.359; C 0.409 2.993 0.464; C -0.632 2.897 1.573; C 1.811 3.030 1.065; O 0.303 1.911 -0.436; H -0.833 4.225 -0.797; H 0.256 5.151 0.255; H 0.893 4.308 -1.171; H -1.636 2.835 1.147; H -0.591 3.768 2.231; H -0.463 2.011 2.194; H 1.999 2.136 1.664; H 1.945 3.901 1.709; H 2.554 3.070 0.267"}}, {"species": "SnMe3(OH)", "name": "hydroxotrimethyltin", "formula": "C3H10OSn", "spin": "singlet", "starts_relaxed": {"by the learned potential": 24, "by DFT, until clearly higher": 2}, "in_PBE0-D3(BJ)": {"bonds_to_the_centre": [{"ligand": "Me", "count": 3, "distances_Å": {"Sn–C": 2.142}, "bond_order": 0.85, "relaxed_force_constant_N_per_m": 213, "ligand's_intrinsic_charge_e": -0.3}, {"ligand": "OH", "count": 1, "distances_Å": {"Sn–O": 1.987}, "bond_order": 0.72, "relaxed_force_constant_N_per_m": 298, "ligand's_intrinsic_charge_e": -0.52}], "angles_degrees": {"C–Sn–C": [112, 114], "C–Sn–O": [102, 107, 108]}, "centre's_charge_e": {"intrinsic": 1.39, "Bader": 1.81}, "dipole_moment_D": 2.14, "highest_filled_level_eV": -7.49, "orbital_gap_eV": 6.99, "zero_point_energy_kJ_per_mol": 316.7, "entropy_at_298_K_J_per_mol_K": 418, "strongest_harmonic_infrared_bands_[cm⁻¹,km/mol]": [[102, 65], [595, 95], [782, 132], [829, 84], [3923, 39]], "atoms_Å": "Sn 0.000 0.000 0.000; C 0.717 -0.331 1.992; H 0.211 -1.185 2.442; H 1.789 -0.528 1.978; H 0.528 0.553 2.600; C 0.579 -1.572 -1.336; H 0.101 -2.511 -1.054; H 1.660 -1.709 -1.306; H 0.283 -1.315 -2.352; C -2.074 0.482 -0.095; H -2.684 -0.359 0.235; H -2.342 0.734 -1.120; H -2.278 1.341 0.543; O 0.830 1.681 -0.659; H 1.787 1.656 -0.694"}}, {"species": "Me2C=CH2", "name": "isobutene", "formula": "C4H8", "smiles": "C=C(C)C", "spin": "singlet"}], "run_times": ["search over shapes, conformers and spins, with the learned potential OrbMol-v2, 3 runs (12 to 27 atoms): 18 to 241 s each on 4 vCPUs (AMD EPYC, Intel Xeon).", "PBE0-D3(BJ) relaxations and vibrations, in the DFT code (27 atoms): 266 s on 16 vCPUs (AMD EPYC).", "single points in four functionals, with PBE0's charges and bond orders, in the DFT code, 2 runs (27 atoms): 115 to 122 s each on 16 vCPUs (AMD EPYC).", "PBE0-D3(BJ) relaxations and vibrations, in the DFT code (15 atoms): 112 s on 8 vCPUs (AMD EPYC).", "single points in four functionals, with PBE0's charges and bond orders, in the DFT code (15 atoms): 111 s on 8 vCPUs (AMD EPYC).", "PBE0-D3(BJ) relaxations and vibrations, in the DFT code (12 atoms): 16 s on 4 vCPUs (AMD EPYC).", "single points in four functionals, with PBE0's charges and bond orders, in the DFT code (12 atoms): 53 s on 4 vCPUs (AMD EPYC).", "PBE0 single points without and with spin–orbit coupling, in the DFT code, 2 runs (27 atoms): 22 to 26 s each on 8 vCPUs (AMD EPYC).", "CCSD(T) in a triple-zeta basis, and MP2 in a quadruple-zeta one, in the DFT code (27 atoms): 30 s on one H200.", "PBE0 single points without and with spin–orbit coupling, in the DFT code, 2 runs (12 to 15 atoms): 4 to 13 s each on 4 vCPUs (AMD EPYC).", "CCSD(T) in a triple-zeta basis, and MP2 in a quadruple-zeta one, in the DFT code (15 atoms): 66 s on 16 vCPUs (AMD EPYC).", "CCSD(T) in a triple-zeta basis, and MP2 in a quadruple-zeta one, in the DFT code (12 atoms): 16 s on 8 vCPUs (AMD EPYC).", "search for the saddle point, with the learned potential OrbMol-v2 (27 atoms): 1,169 s on 4 vCPUs (AMD EPYC).", "PBE0-D3(BJ) saddle search and vibrations, in the DFT code (27 atoms): 122 s on 16 vCPUs (AMD EPYC).", "CCSD(T) in a triple-zeta basis, and MP2 in a quadruple-zeta one, in the DFT code (27 atoms): 34 s on one H100."]}